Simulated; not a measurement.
{"formula": "CaYZn", "space_group": "I4mm", "property": "magnetic ground state among collinear orders", "method": {"name": "r²SCAN", "program": "dft", "known_error": "On metals with no moment on V to Ni or in an f shell in our tests, it told rightly whether a magnet has a net moment or is an antiferromagnet in 4 of 7, gave moments to 7 of 18 that have no magnetic order, and made weak magnets' moments several times too large. Its competing phases and elements may have used any of our builds. Put on one zero, their energies agreed within 0.13 meV per atom in nine of ten, but about one magnetic run in fifty ended in another state."}, "values": {"magnetic_order": "none", "kind_of_order_is_decided_in_this_method": true, "net_moment_μB_per_formula_unit": 0.0}, "structure": {"cell": {"a": 3.606, "c": 13.032}, "sites": [["Ca", "2a", 0, 0, 0], ["Y", "2a", 0, 0, 0.2711], ["Zn", "2a", 0, 0, 0.6474]], "relaxed_in": "r²SCAN", "starting_structure": "a calculated one from the Alexandria database"}, "ground_state": {"method": "r²SCAN", "program": "dft", "energy_above_hull_meV_per_atom": 75}, "notes_on_the_results": {"notes": ["No lower state came from starting with parallel or opposed spins."]}}